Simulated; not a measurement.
{"formula": "Pt3AuBi8", "space_group": "R-3", "property": "orbital make-up of the electronic states", "method": {"name": "r²SCAN+rVV10, with Löwdin's projections of the states", "program": "our DFT code", "known_error": "In our tests on 61 crystals, our DFT code and VASP agreed within 0.05 eV on a centre and 1 point on a share nine times in ten, but another choice of orbitals often changes a share by 10 to 60% of itself, and typically moves a centre by 0.1 eV, or by 0.3 for an early metal's d and 0.7 for a metal's p."}, "notes": ["Our DFT code projects the states on free atoms' orbitals, made orthogonal by Löwdin's method, and our own script averages over energy, so counts and shares are approximate.", "A shell's centre is the mean energy of the middle 80% of its filled states, over all its element's atoms, and its marks are the means around their 10% and 90% points. Its count includes its share of the bonds, so a formally empty shell has one too.", "Energies are from the Fermi level, and states are counted down to −12 eV, or −17 for Bi 6s and Bi 6p. A shell may have gaps between its marks, so its centre is a mean and needn't be a level. Weight in a distant band can pull a mark far out, and the centre too.", "Densities of states are of both spins, and are converged to about 5%, except beside narrow peaks and in dips. Those at the Fermi level are averaged over about 0.1 eV, so beside a steep edge they take in its tail.", "The rest of the states lies in shells that aren't named, such as most elements' outer s, or in no orbital, as between the atoms. Most metals' empty p shells aren't projected on, so their neighbours' counts and shares take in part of that weight.", "These states are calculated without spin–orbit coupling, which would split Au 5d, Bi 6p and Pt 5d."], "structure": {"cell": {"a": 9.603, "c": 11.746}, "sites": [["Pt", "9d", 0.5, 0, 0.5], ["Au", "3b", 0, 0, 0.5], ["Bi", "6c", 0, 0, 0.1291], ["Bi", "18f", 0.0058, 0.259, 0.6259]], "relaxed_in": "r²SCAN+rVV10", "starting_structure": "a calculated one, made by putting other elements into a structure from the Materials Project or the Crystallography Open Database and relaxing it with the learned potential PET-OMat"}, "values": {"filled_shells": {"Pt 5d": {"electrons_per_atom": 9.0, "centre_eV": -3.61, "lower_mark_eV": -5.0, "upper_mark_eV": -2.2}, "Au 5d": {"electrons_per_atom": 9.6, "centre_eV": -5.16, "lower_mark_eV": -5.8, "upper_mark_eV": -3.9}, "Bi 6s": {"electrons_per_atom": 1.8, "centre_eV": -11.09, "lower_mark_eV": -12.6, "upper_mark_eV": -5.8}, "Bi 6p": {"electrons_per_atom": 3.2, "centre_eV": -3.15, "lower_mark_eV": -6.6, "upper_mark_eV": -0.7}}, "states_at_the_fermi_level_per_eV_per_atom": 0.34, "mean_states_per_eV_per_atom_in_ranges_from_the_fermi_level": {"−1.5 to 0 eV": 0.49, "−0.3 to 0 eV": 0.26, "0 to 0.3 eV": 0.46, "0 to 1.5 eV": 0.39}, "shares_at_the_fermi_level_percent": {"Bi 6p": 68, "Pt 5d": 15, "Bi 6s": 8, "Au 5d": 3, "the rest": 7}, "states_at_the_fermi_level_per_eV_per_atom_of_its_element": {"Pt 5d": 0.2, "Au 5d": 0.11, "Bi 6s": 0.042, "Bi 6p": 0.34}}, "ground_state": {"method": "r²SCAN+rVV10", "program": "our DFT code", "energy_above_hull_meV_per_atom": 7, "magnetic_order": "none"}, "notes_on_the_results": {"notes": ["Within 1.5 eV of the Fermi level the density of states, per eV and atom and averaged over about 0.1 eV, is highest (0.90) at −0.80 eV. It stays above half of that from −1.28 to −0.58 eV. Within 1.5 eV of the Fermi level it is lowest (0.24) at −0.20 eV."]}, "run_times": {"this_property": ["Our DFT code, r²SCAN+rVV10 single point with density of states (12 atoms, 6×6×6 k-mesh, 10×10×10 k-mesh for the density of states): 51 s on 16 vCPUs (AMD EPYC)."]}}